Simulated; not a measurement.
{"formula": "Hf3Co2Zn", "space_group": "P4/mmm", "property": "Bader charges", "method": {"name": "r²SCAN, with Bader's analysis of the density", "program": "our DFT code", "known_error": "In our tests on over 100 crystals, our DFT code's and VASP's mean charges of an element differed by 0.01 e in the median, and by about 0.3 e at most, in perchlorates, where our DFT code's match a calculation with all the electrons."}, "notes": ["Sites are numbered by element in the order of the structure's list, and are given only where an element's atoms differ by 0.05 e or more.", "A Bader charge is not an oxidation state: in a salt it's usually smaller, and in an alloy it also counts how the atoms share the space.", "Our own script averages the atoms' charges, and gives any maximum of the density on a bond between two like atoms of a non-metal or metalloid to those atoms.", "Electrons between the atoms, as in an electride, count as an atom's unless the density has a maximum there.", "The values leave out spin–orbit coupling.", "The remaining notes are on the crystal's structure and ground state.", "r²SCAN puts the magnetic metals Cr, Fe and Co too low in energy beside many of their compounds, so one that has been made can seem unstable, most of all where that element is among its competing phases.", "r²SCAN can give a metal moments that are too large, or that the real one lacks, and can choose the wrong order."], "values": {"mean_charges_e": {"Hf": 1.28, "Co": -1.37, "Zn": -1.09}, "charges_of_unlike_sites_e": {"Hf1": 1.36, "Hf2": 1.24}, "mean_basin_volumes_Å3": {"Hf": 14.9, "Co": 18.0, "Zn": 18.5}}, "structure": {"cell": {"a": 3.183, "c": 9.786}, "sites": [["Hf", "1a", 0, 0, 0], ["Hf", "2g", 0, 0, 0.3233], ["Co", "2h", 0.5, 0.5, 0.1644], ["Zn", "1d", 0.5, 0.5, 0.5]], "relaxed_in": "r²SCAN", "starting_structure": "a calculated one from the Alexandria database"}, "ground_state": {"method": "r²SCAN", "program": "our DFT code", "energy_above_hull_meV_per_atom": 15, "magnetic_order": "antiferromagnetic"}, "run_times": {"this_property": ["Our DFT code, r²SCAN single point with Bader charges (12 atoms, 484 k-points, spin-polarised): 33 s on 16 vCPUs (AMD EPYC)."]}}